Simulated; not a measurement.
{"formula": "Cs3Fe2F9", "space_group": "P6_3/mmc", "property": "electronic permittivity and Born charges", "method": {"name": "HSE06 perturbation theory, with the ions held, on the structure from r²SCAN+U (U = 2.5 eV on Fe), in its magnetic order", "program": "dft", "known_error": "In our tests of HSE06 on 15 magnetic insulators, beside four in which it gave no value or didn't finish, the electronic permittivity was typically 6% from the measured one, and no crystal's mean error was much over 10%, except in two compounds of Eu, whose values were 20 and 51% too high."}, "notes": ["The indices and the reflectance, at normal incidence, hold well below the gap and above the vibrations, and the polarisability is by Clausius and Mossotti's relation. A single permittivity is a mean over directions, and the single index and the reflectance follow from the mean electronic permittivity. The principal indices are listed lowest first, and the birefringence is their spread.", "Tensors have x along a and y in the plane of a and b, and a Born tensor is that of the atom at its site's listed position, with a row for each direction of the field. An element's sites are numbered in the structure's order.", "The structure's stability wasn't tested in HSE06.", "The remaining notes are on the crystal's structure and ground state.", "In our tests on five chlorides and bromides, the gap in r²SCAN with a U was up to 1.5 eV too narrow. We have tested no fluoride, whose gap may be several eV too narrow.", "r²SCAN+U can choose the wrong magnetic order, or give one to a crystal that really has none."], "caution": "The crystal's structure or ground state is in some doubt; see the notes after the results.", "values": {"electronic_permittivity": 2.28, "refractive_index": 1.51, "principal_refractive_indices": [1.504, 1.513, 1.513], "birefringence": 0.01, "reflectance_below_the_gap": 0.041, "electronic_polarisability_Å3_per_formula_unit": 18.4, "electronic_permittivity_tensor": [[2.29, 0, 0], [0, 2.29, 0], [0, 0, 2.26]], "born_charges_e": [{"site": "Cs1", "mean": 1.33, "tensor": [[1.38, 0, 0], [0, 1.38, 0], [0, 0, 1.24]]}, {"site": "Cs2", "mean": 1.38, "tensor": [[1.42, 0, 0], [0, 1.42, 0], [0, 0, 1.32]]}, {"site": "Fe", "mean": 3.03, "tensor": [[2.94, 0, 0], [0, 2.94, 0], [0, 0, 3.21]]}, {"site": "F1", "mean": -1.14, "tensor": [[-0.84, 0, 0], [0, -1.2, 0], [0, 0, -1.36]]}, {"site": "F2", "mean": -1.13, "tensor": [[-0.86, 0, 0], [0, -1.48, 0.34], [0, 0.39, -1.03]]}]}, "structure": {"cell": {"a": 6.341, "c": 14.754}, "sites": [["Cs", "2c", "1/3", "2/3", 0.25], ["Cs", "4f", "1/3", "2/3", 0.5688], ["Fe", "4e", 0, 0, 0.1513], ["F", "6h", 0.867, 0.734, 0.25], ["F", "12k", 0.151, 0.302, 0.093]], "relaxed_in": "r²SCAN+U (U = 2.5 eV on Fe)", "starting_structure": "a measured one from the Crystallography Open Database"}, "ground_state": {"method": "r²SCAN+U", "program": "dft", "energy_above_hull_meV_per_atom": 0, "magnetic_order": "antiferromagnetic", "kind_of_order_is_decided_in_this_method": false}, "notes_on_the_results": {"notes": ["The remaining notes are on the crystal's structure and ground state.", "The magnetic order is undecided, since the lowest states are too close to rank with confidence."]}, "run_times": {"this_property": ["HSE06 single point (28 atoms, 9 k-points, spin-polarised): 38 s on 16 vCPUs (Intel Xeon).", "HSE06 DFPT permittivity and Born charges with their ground state (28 atoms, 9 k-points, further k-points of its own for the field's response, spin-polarised): 3.5 min on 32 vCPUs (AMD EPYC).", "Together these used 2.0 vCPU-hours."]}}